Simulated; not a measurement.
{"formula": "Tc", "space_group": "P6_3/mmc", "property": "the thermal expansion, the Grüneisen parameter, and the volume and bulk modulus when warm", "method": {"name": "quasi-harmonic phonons, starting from the crystal as relaxed in r²SCAN", "program": "The DFT code; the learned potential PET-OMAD; the learned potential PET-MAD; the learned potential PET-OMat", "settings": {"functional": "PBEsol", "axes": false}, "run_in": "PBEsol", "by_quantity": ["bulk modulus: PBEsol, Reuss's bound at 300 K, on the crystal relaxed again in that", "Grüneisen parameter: PBEsol, quasi-harmonic to first order, at 300 K, on the crystal relaxed again in that", "heat capacity: PBEsol, quasi-harmonic to first order, at constant pressure, with the electrons' part, if any, at 300 K, on the crystal relaxed again in that", "linear thermal expansion: PBEsol, quasi-harmonic to first order, at 300 K, on the crystal relaxed again in that; a mean over directions", "mean linear thermal expansion: PBEsol, quasi-harmonic to first order, on the crystal relaxed again in that; a mean over directions"], "in_general": "Phonons at a few wavevectors are calculated with the crystal pulled and pushed, after relaxing it in the chosen functional. Grüneisen's relation gives the expansion, at the volume of 0 K. Further anharmonicity and magnetic disorder are left out. For 50 simple crystals at 300 K, PBEsol and r²SCAN were typically 5–10% off measurement, and one time in ten a quarter off (Adachi, 2009; Corruccini and Gniewek, 1961; others). The DFT code gives the forces and stresses. Our own scripts take the compliance and the phonons by finite differences, and sum over the modes. Learned potentials, on structures that they relaxed, usually guide the choice of wavevectors and swelling.", "caveats": ["Learned potentials only chose its wavevectors and screened its stability.", "Here the full approximation takes each frequency as a straight line in the strain. In our test on seven cubic crystals, a fifth to a third of its rise over the first-order value came from that simplification.", "This first-order formula was chosen here over the full quasi-harmonic one because it matched measured expansions better, and this crystal may have been among those compared."]}, "values": {"mean_linear_thermal_expansion_at_300_K_by_PBEsol_in_10⁻⁶/K": 7.6, "mean_linear_thermal_expansion_from_300_to_1000_K_by_PBEsol_in_10⁻⁶/K": 8.0, "mean_Grüneisen_parameter_at_300_K_by_PBEsol": 2.56, "thermal_pressure_coefficient_at_300_K_by_PBEsol_in_MPa/K": 7.35, "Reuss_bulk_modulus_at_300_K_by_PBEsol_in_GPa": "316.8 (and 326.0 at 0 K without vibrations)", "heat_capacity_at_constant_pressure_at_300_K_by_PBEsol_in_J/(K·mol_of_atoms)": 24.7, "volume_at_300_K_with_vibrations_by_PBEsol_in_Å³_per_atom": "14.11 (and 14.00 without them)", "mean_linear_thermal_expansion_at_300_K_in_the_full_quasi-harmonic_approximation_by_PBEsol_in_10⁻⁶/K": 8.0, "share_of_the_positive_part_of_the_expansion_at_300_K_that_modes_with_a_negative_Grüneisen_parameter_cancel_by_PBEsol_in_%": 0}, "structure": {"cell": {"a": 2.736, "c": 4.38}, "sites": [["Tc", "2c", "1/3", "2/3", 0.25]], "relaxed_in": "r²SCAN", "starting_structure": "a measured one from the Crystallography Open Database"}, "notes_on_the_results": {"notes": ["Thermal expansion, quasi-harmonic to first order, in the DFT code with PBEsol, after relaxing the crystal again in that method, to 14.00 Å³ per atom. The phonons are frozen waves at 6 special wavevectors, in supercells of up to 12 atoms, with the crystal pulled and pushed by up to 0.8%. The wavevectors were chosen by the learned potentials PET-OMAD and PET-MAD, which give 8.5 and 17.5 × 10⁻⁶/K for the mean coefficient, on structures that the potentials relaxed and DFT didn't. In our tests such a set typically missed a denser one's mean coefficient by 1%, and one time in ten by 4%.", "At 300 K the mean linear coefficient is 7.6 × 10⁻⁶/K. The mean coefficient is 5.1 at 100 K, 7.1 at 200 K, 7.8 at 400 K, 7.9 at 500 K, 8.1 at 700 K, 8.3 at 1000 K and 8.4 at 1300 K, and averages 8.0 from 300 to 1000 K. The modes and the stiffness are kept as at 0 K, so a real crystal's coefficient usually rises further when hot.", "At 300 K the coefficient is the mean Grüneisen parameter, 2.56, times the heat capacity, 2.87 J/(K cm³), over three times the bulk modulus, 322.6 GPa by Reuss's bound, all at the volume that zero-point motion gives at 0 K. The first two multiply to the thermal pressure coefficient, by which the pressure rises at fixed volume: 7.35 MPa/K. The full quasi-harmonic approximation, which lets the crystal soften as it swells, gives 8.0 × 10⁻⁶/K, which is no surer. Here the full approximation takes each frequency as a straight line in the strain. In our test on seven cubic crystals, a fifth to a third of its rise over the first-order value came from that simplification.", "The lowest third of the modes, at 115 cm⁻¹ on average, have a Grüneisen parameter of 2.60, and add 2.6 × 10⁻⁶/K to the mean coefficient. For the middle third (164 cm⁻¹) those are 2.64 and 2.5, and for the highest (218 cm⁻¹) 2.54 and 2.4. In our test, a finer set of wavevectors typically moved such a parameter by under 0.1, but by up to 0.4, and a frequency by up to 6%. The electrons add 0.1 × 10⁻⁶/K to the mean coefficient. No mode at these wavevectors has a negative Grüneisen parameter.", "Zero-point motion changes the static crystal's volume by +0.28%, and warming to 300 K by a further +0.48%, which makes 14.11 Å³ per atom. That takes the bulk modulus from the static crystal's 326.0 GPa to 316.8. The heat capacity at 300 K is 24.3 J/(K·mol of atoms) at constant volume, and 24.7 at constant pressure. Of each, 0.7 is the electrons'.", "The calculated modes' frequencies follow, in cm⁻¹ at the volume of 0 K, with each one's Grüneisen parameter under an even pressure in brackets. At q = (0, 0, 1/6), which stands for 7.4% of the zone: 2 × 44 (1.54), 87 (1.86), 2 × 124 (1.92), 184 (4.16). At A, which stands for 3.7% of the zone: 4 × 103 (1.83), 2 × 212 (2.18). At q = (1/3, 0, 1/6), which stands for 44.4% of the zone: 125 (2.08), 127 (1.95), 141 (2.76), 181 (3.04), 213 (2.46), 215 (2.63). At q = (1/3, 0, 1/2), which stands for 22.2% of the zone: 2 × 147 (2.56), 2 × 147 (2.07), 2 × 222 (2.82). At q = (1/3, 1/3, 1/6), which stands for 14.8% of the zone: 2 × 165 (2.22), 172 (2.87), 192 (3.36), 2 × 232 (2.19). At H, which stands for 7.4% of the zone: 2 × 63 (8.43), 2 × 195 (2.72), 2 × 226 (2.39). Here q is in the reciprocal axes of the conventional cell.", "In DFT the crystal is stable at the wavevectors that were calculated, near the volume that zero-point motion gives it, and hasn't been tested elsewhere. The electrons are smeared by 0.25 eV, which can hide an instability that comes from states near the Fermi level. The crystal is stable throughout the zone in the learned potentials PET-OMAD, PET-MAD and PET-OMat, on structures that the potentials relaxed and DFT didn't. Left out are defects, melting and other changes of phase, and any anharmonicity beyond the modes' shift with strain."], "on_the_method": {"caveats": ["The wavevectors were chosen by the learned potentials PET-OMAD and PET-MAD, which give 8.5 and 17.5 × 10⁻⁶/K for the mean coefficient, on structures that the potentials relaxed and DFT didn't. In our tests such a set typically missed a denser one's mean coefficient by 1%, and one time in ten by 4%.", "For the middle third (164 cm⁻¹) those are 2.64 and 2.5, and for the highest (218 cm⁻¹) 2.54 and 2.4. In our test, a finer set of wavevectors typically moved such a parameter by under 0.1, but by up to 0.4, and a frequency by up to 6%."]}}, "run_times": {"this_calculation": ["PBEsol single point, 23 runs: from 1 s (2 atoms, 486 k-points) to 49 s (12 atoms, 180 k-points) on 4 vCPUs, summing to 7.0 min.", "PBEsol relaxation, 2 runs (2 atoms, 5 steps): 10 s (3,888 k-points) and 18 s (8,640 k-points) on 4 vCPUs (AMD EPYC).", "The learned potential PET-OMAD, relaxation, and quasi-harmonic phonons in supercells (2-atom unit cell): 19 s on 4 vCPUs (AMD EPYC).", "The learned potential PET-MAD, relaxation, and quasi-harmonic phonons in supercells (2-atom unit cell): 30 s on 4 vCPUs (AMD EPYC).", "The learned potential PET-OMat, relaxation, and quasi-harmonic phonons in supercells (2-atom unit cell): 20 s on 4 vCPUs (AMD EPYC).", "Together these used 34 vCPU-minutes."]}}